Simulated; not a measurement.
{"material": "I4/m Ti₅Te₄(110) on I4/mcm Ta₂B(101)", "family": "joints between two conductors", "design": {"substrate": "Ta2B", "film": "Ti5Te4", "fit": 1}, "method": "One abrupt interface between two stoichiometric slabs in vacuum, at 0 K, with the film strained to the substrate. Each crystal was relaxed beforehand in r²SCAN+rVV10 in VASP. The learned potential PET-MAD ranked its faces and endings, and with D3 chose the arrangement, and but for a ferromagnet set the film's thinning and inner displacements and each slab's far face, which DFT holds as they are. r²SCAN+rVV10 in our DFT code (PAW, 480 eV, dipole correction) relaxed up to 6 Å on each side of the interface, and the same atoms of each slab alone, for up to three pairs of endings. The values are those of the pair with the highest work of separation less what its two cuts cost in the potential.", "check_against_measurements": {"summary": "The works were compared with published values for 30 pairs. The 6 pairs of solid elements, whose values rest on estimated surface energies, were 0.27 J/m² off (root mean square), but the 24 of a metal on a carbide, nitride or boride, mostly measured as liquid drops and then raised by 28% (the median by which the solid metals' calculated surface energies exceed their liquids' measured surface tensions), were 1.3 J/m² too high on average, and their differences hardly beat predicting none (1.15 against 1.26 J/m²). The work functions of 41 faces, nearly all of elements, were 0.31 eV off, and 0.11 eV too low on average. Works between other compounds, and the distance, are unchecked. About a fifth of the library was added after this comparison: most of its magnets, ordered alloys and semimetals, every crystal of over 24 atoms, and those with Pr, Nd or a noble gas.", "properties": {"work of separation": {"bar": "missed, with an error in a change of 1.18 J/m², against a bar of 0.45 and 1.44 for predicting no change", "least_change_taken_as_resolved": "1.45 J/m²"}, "contact potential": {"bar": "missed, with an error in a change of 0.41 eV, against a bar of 0.30 and 0.82 for predicting no change", "least_change_taken_as_resolved": "0.45 eV"}}}, "warnings": ["Nothing tests whether the two crystals would react, or whether this interface could be grown. Other faces, endings or oxygen contents can give very different values."], "caution": "Some of these results are doubtful; see the notes after them.", "substrate": {"formula": "Ta2B", "space_group": "I4/mcm", "lattice_lengths_A": [5.768, 5.768, 4.861], "face": "(101)", "cells_in_the_ending": 1, "outer_planes_before_relaxing": "Ta, B at 0.3 Å, Ta at 0.6 Å, Ta at 1.9 Å", "bare_work_function_eV": 3.66}, "film": {"formula": "Ti5Te4", "space_group": "I4/m", "lattice_lengths_A": [10.152, 10.152, 3.738], "face": "(110)", "cells_in_the_ending": 1, "outer_planes_before_relaxing": "TiTe, Te at 0.8 Å, Ti at 2.0 Å, Ti at 2.4 Å", "bare_work_function_eV": 3.84}, "fit": "4 cells of Ti₅Te₄(110) on 5 of Ta₂B(101), with [001] along [10-1], in 108.8 Å² and 177 atoms; the film is strained by +0.9% and +0.4% in the plane and −0.4% along its normal", "values": {"work_of_separation_J_per_m2": 2.09, "shortest_distance_across_A": 2.29, "contact_potential_eV": 0.17}, "standard_errors": {}, "definitions": {"work_of_separation_J_per_m2": "The energy to part the interface into two relaxed slabs, with the film still strained.", "shortest_distance_across_A": "The shortest distance between an atom of the substrate and one of the film.", "contact_potential_eV": "The film's work function less the substrate's, on the bare faces that join."}, "search": ["the learned potential PET-MAD, with D3's dispersion, relaxed 32 placings, and has a work of separation of 2.42 J/m² for this one", "Ta₂B ends, before relaxing and in one cell of its face, in Ta, B at 0.3 Å, Ta at 0.6 Å, Ta at 1.9 Å", "Ti₅Te₄ ends, before relaxing and in one cell of its face, in TiTe, Te at 0.8 Å, Ti at 2.0 Å, Ti at 2.4 Å"], "other_endings": [], "bonding": "shortest distance across 2.29 Å (Ti–B, the film's atom first); contacts within 1.17 times their covalent radii and 0.7 Å of both atoms' shortest: Ti–B 1.8 per nm² at 2.29–2.34 Å, Ti–Ta 5.5 per nm² at 2.65–3.24 Å, Te–Ta 10.1 per nm² at 2.66–3.35 Å", "structure": {"cell_A": [[5.992, 4.582, 0.0], [-11.756, 9.164, 0.0], [0.0, 0.0, 40.32]], "symbols": "Ta B Ta Ta B Ta Ta B Ta Ta B Ta Ta B Ta Ta B Ta Ta B Ta Ta B Ta Ta B Ta Ta B Ta Ta B Ta Ta B Ta Ta B Ta Ta B Ta Ta B Ta Ta B Ta Ta B Ta Ta B Ta Ta B Ta Ta B Ta Ta B Ta Ta B Ta Ta B Ta Ta B Ta Ta B Ta Ta B Ta Ta B Ta Ta B Ta Ta B Ta Ta B Ta Ta B Ta Ta B Ta Ta B Ta Ta B Ta Ta B Ta Te Ti Te Ti Ti Ti Te Ti Te Te Ti Te Ti Ti Ti Te Ti Te Te Ti Te Ti Ti Ti Te Ti Te Te Ti Te Ti Ti Ti Te Ti Te Te Ti Te Ti Ti Ti Te Ti Te Te Ti Te Ti Ti Ti Te Ti Te Te Ti Te Ti Ti Ti Te Ti Te Te Ti Te Ti Ti Ti Te Ti Te", "substrate_atoms": 105, "positions_from_the_learned_potential_A": [[-10.87, 8.58, 7.37], [-5.06, 10.72, 7.82], [-8.55, 6.71, 7.86], [-3.74, 9.18, 9.12], [-6.04, 9.93, 9.31], [-4.96, 12.03, 9.78], [-2.62, 11.27, 10.97], [-7.51, 8.8, 11.41], [-5.07, 9.47, 11.59], [-5.03, 11.89, 12.84], [-8.65, 7.91, 13.15], [-2.69, 10.04, 13.46], [-5.09, 9.44, 14.71], [-3.81, 11.63, 14.9], [-7.46, 7.55, 15.34], [-2.85, 10.0, 16.52], [-5.25, 10.51, 16.94], [-9.86, 8.1, 17.15], [-7.55, 7.5, 18.51], [-6.25, 9.79, 18.32], [-4.04, 10.23, 18.96], [-1.37, 8.58, 7.37], [-1.55, 6.14, 7.82], [0.95, 6.71, 7.86], [-0.23, 4.6, 9.12], [-2.54, 5.35, 9.31], [-1.46, 7.45, 9.78], [0.88, 6.68, 10.97], [-4.0, 4.22, 11.41], [-1.57, 4.89, 11.59], [-1.52, 7.31, 12.84], [0.85, 7.91, 13.15], [0.81, 5.46, 13.46], [-1.6, 4.87, 14.73], [-0.31, 7.05, 14.89], [2.02, 7.56, 15.34], [0.66, 5.43, 16.48], [-1.85, 5.9, 17.03], [-0.47, 8.06, 17.19], [1.91, 7.49, 18.51], [-2.84, 5.09, 18.48], [-0.48, 5.63, 18.89], [-6.12, 8.58, 7.37], [-6.3, 6.14, 7.82], [-3.8, 6.71, 7.86], [-4.98, 4.6, 9.12], [-1.3, 9.93, 9.31], [-6.21, 7.45, 9.78], [-3.87, 6.68, 10.97], [-2.76, 8.8, 11.41], [-0.32, 9.47, 11.59], [-6.27, 7.31, 12.84], [-3.9, 7.91, 13.15], [-3.94, 5.46, 13.46], [-0.35, 9.45, 14.72], [-5.06, 7.04, 14.9], [-2.74, 7.54, 15.35], [-4.13, 5.41, 16.53], [-6.55, 5.9, 17.04], [-5.17, 8.06, 17.18], [-2.81, 7.44, 18.62], [-1.57, 9.74, 18.47], [-5.28, 5.61, 19.0], [2.13, 3.99, 7.37], [1.95, 1.55, 7.82], [-7.3, 11.3, 7.86], [-8.48, 9.18, 9.12], [0.96, 0.76, 9.31], [2.05, 2.87, 9.78], [-7.37, 11.27, 10.97], [5.49, 4.22, 11.41], [-9.82, 9.47, 11.59], [1.98, 2.73, 12.84], [4.35, 3.33, 13.15], [-7.44, 10.04, 13.46], [-9.83, 9.47, 14.72], [3.22, 2.48, 14.87], [-6.22, 12.15, 15.33], [-7.59, 10.02, 16.49], [1.77, 1.35, 17.05], [3.08, 3.51, 17.14], [-6.25, 12.12, 18.4], [0.77, 0.6, 18.42], [-8.56, 10.44, 19.08], [-2.62, 3.99, 7.37], [3.2, 6.14, 7.82], [-0.3, 2.13, 7.86], [4.51, 4.6, 9.12], [2.21, 5.35, 9.31], [-2.7, 2.87, 9.78], [-0.36, 2.1, 10.97], [0.75, 4.22, 11.41], [3.18, 4.89, 11.59], [-2.77, 2.73, 12.84], [-0.39, 3.33, 13.15], [-0.43, 0.88, 13.46], [3.16, 4.88, 14.71], [-1.55, 2.47, 14.9], [0.79, 2.97, 15.34], [-0.58, 0.86, 16.53], [2.99, 5.92, 17.05], [-1.66, 3.47, 17.19], [0.72, 2.93, 18.51], [1.98, 5.14, 18.36], [4.34, 5.55, 19.03], [-0.99, 7.92, 32.95], [-4.17, 12.09, 32.42], [-7.44, 7.05, 32.17], [-5.91, 5.06, 30.99], [-5.92, 11.28, 30.48], [-3.05, 10.62, 30.11], [-1.52, 8.62, 28.94], [1.2, 8.16, 28.34], [-7.93, 7.69, 28.13], [-5.48, 4.49, 25.8], [-8.61, 8.6, 25.59], [-2.94, 10.4, 24.96], [-1.33, 8.37, 23.76], [-4.49, 12.35, 23.45], [-7.3, 7.15, 23.15], [-5.82, 5.2, 21.77], [-0.22, 7.09, 21.09], [-3.28, 10.99, 21.43], [-9.86, 10.21, 32.95], [-1.29, 5.22, 32.42], [1.43, 4.76, 32.17], [2.96, 2.76, 30.99], [-3.04, 4.4, 30.48], [-0.16, 3.74, 30.11], [1.37, 1.74, 28.94], [-7.67, 10.46, 28.34], [0.95, 5.4, 28.13], [-8.36, 11.36, 25.8], [0.26, 6.3, 25.59], [-0.02, 3.6, 25.03], [1.52, 1.59, 23.87], [-1.46, 5.57, 23.38], [1.47, 4.83, 23.04], [2.85, 2.69, 21.7], [-10.23, 8.63, 20.16], [-0.34, 4.11, 21.12], [-3.98, 5.63, 32.95], [-7.17, 9.8, 32.42], [-4.44, 9.34, 32.17], [-2.92, 7.35, 30.99], [-8.91, 8.98, 30.48], [-6.04, 8.33, 30.11], [-4.51, 6.33, 28.94], [-1.79, 5.87, 28.34], [-4.93, 9.98, 28.13], [-2.48, 6.78, 25.8], [-5.62, 10.89, 25.59], [-5.88, 8.16, 25.18], [-4.31, 6.24, 23.82], [-7.42, 10.01, 23.45], [-4.71, 9.24, 22.97], [-2.96, 7.47, 21.62], [-3.06, 4.79, 20.79], [-6.74, 8.77, 21.01], [-6.86, 12.51, 32.95], [1.71, 7.51, 32.42], [-1.56, 2.47, 32.17], [-0.03, 0.47, 30.99], [-0.04, 6.69, 30.48], [2.83, 6.03, 30.11], [4.36, 4.04, 28.94], [-4.67, 12.75, 28.34], [-2.05, 3.11, 28.13], [-11.36, 9.07, 25.8], [-2.74, 4.01, 25.59], [2.98, 5.87, 25.06], [4.39, 3.77, 23.83], [1.54, 7.81, 23.42], [-1.66, 2.63, 23.05], [-0.19, 0.53, 21.95], [-6.14, 11.49, 21.19], [2.51, 6.55, 21.09]], "relaxed_positions_A": [[-10.87, 8.58, 7.37], [-5.06, 10.72, 7.82], [-8.55, 6.71, 7.86], [-3.74, 9.18, 9.12], [-6.04, 9.93, 9.31], [-4.96, 12.03, 9.78], [-2.62, 11.27, 10.97], [-7.51, 8.8, 11.41], [-5.07, 9.47, 11.59], [-5.03, 11.89, 12.84], [-8.65, 7.91, 13.15], [-2.69, 10.04, 13.46], [-5.1, 9.43, 14.7], [-3.85, 11.6, 14.93], [-7.48, 7.57, 15.33], [-2.81, 10.01, 16.49], [-5.24, 10.54, 16.94], [-9.87, 8.12, 17.14], [-7.55, 7.52, 18.41], [-6.23, 9.83, 18.45], [-3.96, 10.27, 18.91], [-1.37, 8.58, 7.37], [-1.55, 6.14, 7.82], [0.95, 6.71, 7.86], [-0.23, 4.6, 9.12], [-2.54, 5.35, 9.31], [-1.46, 7.45, 9.78], [0.88, 6.68, 10.97], [-4.0, 4.22, 11.41], [-1.57, 4.89, 11.59], [-1.52, 7.31, 12.84], [0.85, 7.91, 13.15], [0.81, 5.46, 13.46], [-1.6, 4.85, 14.72], [-0.36, 7.02, 14.94], [2.0, 7.56, 15.34], [0.67, 5.43, 16.5], [-1.82, 5.93, 17.02], [-0.46, 8.09, 17.2], [1.91, 7.49, 18.44], [-2.87, 5.1, 18.49], [-0.43, 5.66, 18.91], [-6.12, 8.58, 7.37], [-6.3, 6.14, 7.82], [-3.8, 6.71, 7.86], [-4.98, 4.6, 9.12], [-1.3, 9.93, 9.31], [-6.21, 7.45, 9.78], [-3.87, 6.68, 10.97], [-2.76, 8.8, 11.41], [-0.32, 9.47, 11.59], [-6.27, 7.31, 12.84], [-3.9, 7.91, 13.15], [-3.94, 5.46, 13.46], [-0.35, 9.43, 14.7], [-5.11, 7.01, 14.95], [-2.75, 7.56, 15.34], [-4.09, 5.42, 16.53], [-6.5, 5.93, 16.98], [-5.13, 8.11, 17.19], [-2.8, 7.43, 18.61], [-1.54, 9.78, 18.44], [-5.25, 5.69, 19.01], [2.13, 3.99, 7.37], [1.95, 1.55, 7.82], [-7.3, 11.3, 7.86], [-8.48, 9.18, 9.12], [0.96, 0.76, 9.31], [2.05, 2.87, 9.78], [-7.37, 11.27, 10.97], [5.49, 4.22, 11.41], [-9.82, 9.47, 11.59], [1.98, 2.73, 12.84], [4.35, 3.33, 13.15], [-7.44, 10.04, 13.46], [-9.84, 9.45, 14.7], [3.16, 2.44, 14.94], [-6.24, 12.16, 15.32], [-7.55, 10.01, 16.53], [1.78, 1.35, 17.01], [3.08, 3.52, 17.16], [-6.27, 12.15, 18.38], [0.77, 0.58, 18.45], [-8.63, 10.45, 19.05], [-2.62, 3.99, 7.37], [3.2, 6.14, 7.82], [-0.3, 2.13, 7.86], [4.51, 4.6, 9.12], [2.21, 5.35, 9.31], [-2.7, 2.87, 9.78], [-0.36, 2.1, 10.97], [0.75, 4.22, 11.41], [3.18, 4.89, 11.59], [-2.77, 2.73, 12.84], [-0.39, 3.33, 13.15], [-0.43, 0.88, 13.46], [3.15, 4.86, 14.7], [-1.6, 2.43, 14.95], [0.77, 2.98, 15.34], [-0.55, 0.86, 16.54], [3.0, 5.93, 17.0], [-1.67, 3.51, 17.21], [0.71, 2.92, 18.47], [2.0, 5.13, 18.35], [4.33, 5.63, 19.04], [-1.06, 7.6, 32.98], [-4.25, 11.77, 32.45], [-7.52, 6.73, 32.2], [-5.99, 4.74, 31.02], [-6.0, 10.96, 30.5], [-3.12, 10.3, 30.13], [-1.59, 8.3, 28.97], [1.13, 7.84, 28.37], [-8.0, 7.37, 28.16], [-5.56, 4.17, 25.83], [-8.69, 8.28, 25.62], [-3.02, 10.09, 25.0], [-1.39, 8.09, 23.79], [-4.56, 12.05, 23.46], [-7.41, 6.85, 23.17], [-5.88, 4.86, 21.76], [-0.48, 6.74, 21.33], [-3.35, 10.71, 21.46], [-9.94, 9.89, 32.98], [-1.37, 4.9, 32.45], [1.36, 4.44, 32.2], [2.89, 2.45, 31.02], [-3.11, 4.08, 30.5], [-0.24, 3.42, 30.13], [1.29, 1.43, 28.97], [-7.75, 10.14, 28.37], [0.87, 5.08, 28.16], [-8.44, 11.04, 25.83], [0.18, 5.99, 25.62], [-0.1, 3.29, 24.96], [1.47, 1.27, 23.87], [-1.61, 5.2, 23.37], [1.39, 4.55, 22.99], [2.84, 2.4, 21.74], [-10.19, 8.46, 20.17], [-0.4, 3.85, 21.03], [-4.06, 5.31, 32.98], [-7.24, 9.48, 32.45], [-4.52, 9.02, 32.2], [-2.99, 7.03, 31.02], [-8.99, 8.66, 30.5], [-6.12, 8.01, 30.13], [-4.59, 6.01, 28.97], [-1.87, 5.55, 28.37], [-5.01, 9.66, 28.16], [-2.56, 6.46, 25.83], [-5.69, 10.57, 25.62], [-5.96, 7.84, 25.2], [-4.45, 5.88, 23.85], [-7.49, 9.71, 23.46], [-4.85, 9.02, 23.01], [-3.14, 7.2, 21.71], [-3.03, 4.58, 20.77], [-6.79, 8.46, 21.01], [-6.94, 12.19, 32.98], [1.63, 7.19, 32.45], [-1.64, 2.15, 32.2], [-0.11, 0.15, 31.02], [-0.12, 6.37, 30.5], [2.76, 5.72, 30.13], [4.29, 3.72, 28.97], [-4.75, 12.43, 28.37], [-2.13, 2.79, 28.16], [-11.43, 8.75, 25.83], [-2.81, 3.69, 25.62], [2.9, 5.58, 25.02], [4.34, 3.47, 23.86], [1.53, 7.58, 23.42], [-1.74, 2.31, 22.95], [-0.26, 0.21, 21.95], [-6.15, 11.17, 21.0], [2.31, 6.36, 21.02]], "largest_force_eV_per_A": 0.067}, "notes_on_the_results": {"warnings": ["The interface has rearranged, moving an atom of Ti in Ti₅Te₄ by 1.5 Å. The work includes that, and another search could end elsewhere."]}, "run_times": ["structure search with the learned potential PET-MAD and D3 (177 atoms): 219 s on 16 vCPUs (Intel Xeon).", "r²SCAN+rVV10 relaxation of a slab in our DFT code, 3 runs (72 to 177 atoms): 85 to 1,584 s each on 16 vCPUs (AMD EPYC, Intel Xeon).", "r²SCAN+rVV10 single point of a slab in our DFT code (177 atoms): 371 s on 60 vCPUs (AMD EPYC).", "r²SCAN+rVV10 single point of a slab in our DFT code, 2 runs (72 to 105 atoms): 89 to 113 s each on 16 vCPUs (AMD EPYC, Intel Xeon)."]}